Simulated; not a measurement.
{"formula": "Ca2CoZrO6", "space_group": "P2_1/c", "property": "relaxed structure and formation energy", "method": {"name": "r²SCAN+U (U = 2.3 eV on Co)", "program": "dft", "known_error": "On oxides and halides with a U in our tests, it missed measured formation enthalpies by 0.03 eV per atom and volumes by 1% on average. Its competing phases and elements may have used any of our builds. Put on one zero, their energies agreed within 0.13 meV per atom in nine of ten, but about one magnetic run in fifty ended in another state."}, "notes": ["A learned potential took the relaxation's first steps, and DFT finished it. No distortion of lower symmetry was looked for, except any that an order of spins or orbitals brings, so the crystal may be unstable against one.", "The hull is built from a list of measured and predicted phases of these elements, in the same method. Most of those were relaxed by a learned potential and then loosely by DFT, which in a few left the potential's cell as it was.", "The energies of the metals with a U, and of O₂, F₂ and Cl₂, each have a shift that is fitted to measured formation enthalpies.", "A label such as O1 counts that element's sites, in the structure's order.", "Our list of phases has no other structure of this formula, so none was compared.", "In our tests on oxides, the gap in r²SCAN with a U missed measured ones by 0.5 eV on average, and was about as often too wide as too narrow.", "r²SCAN+U can choose the wrong magnetic order, or give one to a crystal that really has none."], "caution": "Some of these results are doubtful; see the notes after them.", "structure": {"cell": {"a": 5.41, "b": 5.489, "c": 9.36, "beta": 124.81}, "sites": [["Ca", "4e", 0.2377, 0.0439, 0.7483], ["Co", "2a", 0, 0, 0], ["Zr", "2d", 0.5, 0, 0.5], ["O", "4e", 0.1525, 0.2208, 0.4578], ["O", "4e", 0.2355, 0.6984, 0.4574], ["O", "4e", 0.3186, 0.0214, 0.2374]], "relaxed_in": "r²SCAN+U (U = 2.3 eV on Co)", "before_relaxation": {"source": "a guess, made by putting other elements into a known structure and scaling its cell", "space_group": "P2_1/c", "cell": {"a": 5.466, "b": 5.528, "c": 9.484, "beta": 125.12}, "sites": [["Ca", "4e", 0.2424, 0.0389, 0.7493], ["Co", "2a", 0, 0, 0], ["Zr", "2d", 0.5, 0, 0.5], ["O", "4e", 0.1701, 0.2137, 0.4628], ["O", "4e", 0.248, 0.7091, 0.4616], ["O", "4e", 0.3193, 0.0171, 0.2475]]}}, "values": {"formation_energy_eV_per_atom": -2.774, "energy_above_hull_meV_per_atom": 65, "band_gap_eV": 1.51, "gap_is_direct": false, "least_direct_gap_eV": 1.63, "density_g_per_cm3": 4.75, "volume_Å3_per_atom": 11.41, "magnetic_order": "antiferromagnetic", "kind_of_order_is_decided_in_this_method": true, "net_moment_μB_per_formula_unit": 0.0, "dimensions_of_bonding": 3, "is_polar": false, "nearest_neighbours_Å": {"Co–O": 1.88, "Zr–O": 2.07, "Ca–O": 2.35}, "neighbours": {"Ca": "8 O at 2.35 to 2.73 Å [2 more O at 3.11 to 3.14 Å]", "Co": "6 O (4 at 1.88 and 2 at 1.89 Å) [CoO₆ octahedron]", "Zr": "6 O (4 at 2.07 and 2 at 2.08 Å) [ZrO₆ octahedron]", "O1": "1 Co at 1.89 Å, 1 Zr at 2.08 Å (Co–O–Zr 153°) and 3 Ca (1 at 2.37, 1 at 2.60 and 1 at 2.67 Å)", "O2": "1 Co at 1.88 Å, 1 Zr at 2.07 Å (Co–O–Zr 154°) and 3 Ca (1 at 2.37, 1 at 2.58 and 1 at 2.73 Å)", "O3": "1 Co at 1.88 Å, 1 Zr at 2.07 Å (Co–O–Zr 153°) and 2 Ca at 2.35 and 2.44 Å"}, "shortest_distances_of_other_pairs_Å": {"Ca–Co": 3.15, "Ca–Zr": 3.16, "Ca–Ca": 3.77, "Co–Zr": 3.84}, "lowest_mixture_of_other_formulas": [{"formula": "CaZrO3", "space_group": "Pnma", "share_of_atoms": 0.5, "formation_energy_eV_per_atom": -3.683, "structure_is_from": "the Materials Project"}, {"formula": "CaCo2O4", "space_group": "Pmmn", "share_of_atoms": 0.35, "formation_energy_eV_per_atom": -1.879, "structure_is_from": "the Materials Project"}, {"formula": "CaO2", "space_group": "C2/c", "share_of_atoms": 0.15, "formation_energy_eV_per_atom": -2.259, "structure_is_from": "OQMD"}], "energy_above_that_mixture_meV_per_atom": 65}, "notes_on_the_results": {"notes": ["The lowest orders that were compared lie within 1 meV per magnetic atom of each other, so in this method the crystal would order only below about 10 K, if at all, unless other pairs of spins couple more strongly.", "Through its 8 O, Ca shares faces with 1 Co and 1 Zr, edges with 4 Ca, 2 Co and 2 Zr, and corners with 6 Ca, 1 Co and 1 Zr. Through its 6 O, Co shares faces with 2 Ca, edges with 4 Ca, and corners with 2 Ca and 6 Zr. Through its 6 O, Zr shares faces with 2 Ca, edges with 4 Ca, and corners with 2 Ca and 6 Co.", "The formation energy is relative to fcc Ca, Co's fitted energy, ω-Zr (not its usual form) and O₂'s fitted energy.", "Occupations of the d shells' natural orbitals, out of 1 for each spin, with U = 2.3 eV on Co: Co, majority 1.00 × 3, 0.53 × 2 and minority 0.99 × 2, 0.41, 0.40, 0.18.", "The electrons with a U may settle in several states, and this is the lowest that a search found in this cell. The orbitals with a U have less symmetry than the starting structure, and the atoms were free to follow.", "The band gap is indirect, from the zone-boundary point k = (0.5, 0.5, 0) to Γ. The least direct gap lies at the zone-boundary point k = (0.5, 0.5, −0.5). Here k is in the reciprocal axes of the conventional cell."]}, "run_times": {"relaxation_and_ground_state": ["The learned potential PET-OMat, first guess at the structure, which DFT may not use (20 atoms): 13 s on 4 vCPUs (AMD EPYC).", "r²SCAN+U single point, 9 runs (20 atoms): from 13 s (36 k-points, light settings) to 29 s (36 k-points, spin-polarised) on 4 vCPUs (AMD EPYC), summing to 2.9 min.", "r²SCAN+U single point, 21 runs (spin-polarised): from 8 s (20 atoms, 36 k-points, light settings) to 67 s (40 atoms, 48 k-points, light settings) on 16 vCPUs, summing to 9.3 min.", "r²SCAN+U search for the lowest filling of the orbitals, 2 runs (20 atoms, 12 k-points, spin-polarised, light settings): 25 s to 11 min each on 4 vCPUs (AMD EPYC).", "r²SCAN+U relaxation, 5 runs (spin-polarised): from 16 s (20 atoms, 36 k-points, 5 steps) to 69 s (40 atoms, 36 k-points, 8 steps) on 16 vCPUs (AMD EPYC), summing to 3.1 min.", "r²SCAN+U single point with band energies, 2 runs (20 atoms, 180 k-points, spin-polarised): 39 s (bands at 156 k-points) and 40 s (bands at 51 k-points) on 16 vCPUs (AMD EPYC).", "Together these used 4.7 vCPU-hours."]}}